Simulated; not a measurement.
{"formula": "Fe2Al9", "space_group": "P2_1/c", "property": "pair of antisites", "of": {"defect": "Al and Fe on each other's sites", "charge": 0}, "method": {"name": "r²SCAN supercell, relaxed in a fixed cell", "program": "dft", "known_error": "It wasn't checked against measurement; in seven tests a larger cell changed it by up to 0.34 eV, and may change it by more where the two atoms aren't neighbours or leave their sites."}, "notes": ["Those differ slightly, which adds to the error of any difference between the runs, and can by itself fail a check.", "An element's sites are numbered in the order in which the structure lists them.", "The remaining notes are on the crystal's structure and ground state.", "r²SCAN puts the magnetic metals Cr, Fe and Co too low in energy beside many of their compounds, so one that has been made can seem unstable, most of all where that element is among its competing phases."], "caution": "The crystal's structure or ground state is in some doubt; see the notes after the results.", "structure": {"cell": {"a": 6.089, "b": 6.326, "c": 8.601, "beta": 95.09}, "sites": [["Fe", "4e", 0.263, 0.1173, 0.834], ["Al", "2a", 0, 0, 0], ["Al", "4e", 0.0755, 0.6928, 0.2247], ["Al", "4e", 0.2213, 0.1195, 0.5454], ["Al", "4e", 0.3906, 0.6875, 0.4942], ["Al", "4e", 0.4179, 0.0472, 0.2703]], "relaxed_in": "r²SCAN", "starting_structure": "a calculated one from the Materials Project"}, "values": {"energy_to_exchange_two_nearby_atoms_eV": null}, "ground_state": {"method": "r²SCAN", "program": "dft", "energy_above_hull_meV_per_atom": 35, "magnetic_order": "ferromagnetic", "kind_of_order_is_decided_in_this_method": false}, "notes_on_the_results": {"notes": ["Its energy isn't settled. It changes the moments of atoms over 5.0 Å away by up to 0.4 μB, so the supercell has left the crystal's magnetic state. In a supercell of 88 atoms that repeats every 11.9 Å, the calculation gave 1.20 eV for the exchange of Al1–Fe (2.36 Å). The cell's net moment changed by −1.20 μB. A lone swap's energy in this crystal may be very different, so nothing here counts as a value. A learned potential (PET-OMat) gave DFT its first guess.", "The remaining notes are on the crystal's structure and ground state.", "The magnetic order is undecided, since the lowest states are too close to rank with confidence. DFT often gives a metal weak moments that the real one lacks, so this one's may not be real."]}, "run_times": {"this_property": ["The learned potential PET-OMat, relaxations of a supercell with an antisite pair (88 atoms, 9 defect positions): 63 s on 16 vCPUs (AMD EPYC).", "r²SCAN relaxation in a fixed cell, 9 runs (88 atoms, 16 k-points, spin-polarised): from 2.8 min (5 steps) to 5.0 min (7 steps) on 16 vCPUs (AMD EPYC), summing to 34 min.", "r²SCAN single point, with its SCF unconverged, 10 runs (88 atoms, 16 k-points, spin-polarised): 11 to 16 min each on 16 vCPUs (AMD EPYC), summing to 2.3 h.", "r²SCAN single point, 10 runs (88 atoms, 16 k-points, spin-polarised): 10 to 23 min each on 32 vCPUs (AMD EPYC), summing to 2.8 h.", "r²SCAN relaxation in a fixed cell, 2 runs (88 atoms, 16 k-points, spin-polarised): 68 min (7 steps) and 73 min (11 steps) on 16 vCPUs (AMD EPYC).", "r²SCAN single point, 2 runs (22 atoms, spin-polarised): 13 s (64 k-points) and 47 s (500 k-points) on 16 vCPUs (AMD EPYC).", "r²SCAN single point (88 atoms, 5×5×5 k-mesh, spin-polarised): 8.6 min on 32 vCPUs (AMD EPYC).", "Together these used 178 vCPU-hours.", "Its runs, timed or not, include those on the perfect crystal."]}}